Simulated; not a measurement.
{"formula": "Sc6Ge2Te3S", "space_group": "C2/m", "property": "band gap", "method": {"name": "HSE06, without phonons or spin–orbit coupling, but for the values that name the coupling", "program": "dft", "known_error": "In our tests HSE06 closed several narrow gaps, of up to 0.3 eV, and an optical one of 0.75 eV. A zero can also be false where the real crystal has a lower symmetry."}, "notes": ["The calculation keeps the crystal's symmetry, so it could miss a gap that needs orbitals or charges to order, or atoms to pair."], "structure": {"cell": {"a": 17.555, "b": 3.968, "c": 8.081, "beta": 104.84}, "sites": [["Sc", "4i", 0.1586, 0, 0.6019], ["Sc", "4i", 0.1734, 0, 0.0628], ["Sc", "4i", 0.4909, 0, 0.2728], ["Ge", "4i", 0.3339, 0, 0.1698], ["Te", "2a", 0, 0, 0], ["Te", "4i", 0.3347, 0, 0.6662], ["S", "2c", 0, 0, 0.5]], "relaxed_in": "r²SCAN", "starting_structure": "a calculated one from the Alexandria database"}, "values": {"band_gap_eV": 0.0, "band_gap_with_spin_orbit_eV": 0.0}, "ground_state": {"method": "r²SCAN", "program": "dft", "energy_above_hull_meV_per_atom": 17, "band_gap_eV": 0.0, "band_gap_with_spin_orbit_eV": 0.0, "magnetic_order": "none"}, "notes_on_the_results": {"notes": ["When HSE06 is made self-consistent with spin–orbit coupling, there is still no gap."]}, "run_times": {"this_property": ["HSE06 single point with band energies (12 atoms, 80 k-points, bands at 11 k-points): 46 s on 16 vCPUs (AMD EPYC).", "r²SCAN+SOC single point with band energies (12 atoms, 108 k-points, with a search for the band edges over many further k-points): 37 s on 16 vCPUs (AMD EPYC).", "HSE06+SOC single point with band energies (12 atoms, 80 k-points, bands at 3 k-points): 3.7 min on 32 vCPUs (AMD EPYC).", "Together these used 2.3 vCPU-hours."]}}